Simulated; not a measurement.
{"material": "amorphous Ge₂₅Sb₁₇As₁₄Se₄₄", "nominal_atomic_percent": {"As": 14.0, "Ge": 25.0, "Sb": 17.0, "Se": 44.0}, "how_its_cells_were_made": "A learned potential (a NEP) cooled 6 melts of about 100 atoms (starting temperature 1200 K) at 0.7 K/ps, under 0.3 GPa, and another, PET-MAD, annealed them. VASP, in r²SCAN+rVV10 without spin, then relaxed each glass's atoms and volume at 0 K. The melts were cooled under a load, which was chosen to bring six trial glasses near their measured densities. So fast a quench leaves more disorder than a real glass has, and the composition may really crystallise or unmix.", "cell": "Number 4 of 6. One cell's values scatter about the glass's.", "atoms_in_the_cell": {"As": 14, "Ge": 26, "Sb": 18, "Se": 45}, "structure": {"method": "A learned potential's quench, last relaxed in r²SCAN+rVV10 by our DFT code.", "cubic_cell_side_angstrom": 14.362, "positions_angstrom": {"As": [[4.65, 10.42, 3.29], [11.66, 4.29, 9.87], [1.76, 11.0, 6.44], [12.6, 4.51, 7.63], [3.39, 7.52, 5.84], [14.03, 7.4, 9.91], [4.65, 13.43, 6.09], [11.68, 13.86, 0.31], [9.97, 6.06, 10.4], [14.24, 7.99, 6.18], [14.26, 5.79, 5.16], [13.54, 5.29, 11.12], [10.72, 9.31, 1.32], [2.14, 13.27, 5.71]], "Ge": [[4.14, 14.12, 11.53], [12.14, 5.99, 3.96], [8.99, 1.96, 8.76], [13.18, 11.75, 13.12], [8.76, 10.98, 2.3], [12.4, 1.51, 13.4], [7.09, 4.08, 4.55], [3.14, 5.78, 11.25], [13.28, 13.13, 10.98], [12.72, 6.98, 7.85], [1.92, 6.69, 9.23], [2.38, 10.5, 12.75], [5.46, 8.33, 12.11], [8.82, 10.41, 11.26], [2.75, 9.65, 4.68], [4.08, 3.31, 3.41], [10.55, 3.95, 6.33], [4.37, 5.04, 0.28], [5.68, 10.27, 13.78], [4.83, 12.85, 3.68], [7.32, 0.44, 12.45], [7.29, 13.39, 10.31], [6.15, 10.09, 5.17], [1.19, 13.91, 7.94], [10.97, 10.75, 13.69], [8.31, 4.84, 6.6]], "Sb": [[11.65, 13.39, 8.79], [1.01, 6.35, 2.77], [13.07, 9.35, 4.21], [10.48, 8.07, 8.7], [8.8, 7.44, 6.42], [0.91, 11.84, 9.72], [5.3, 2.4, 9.68], [8.17, 14.26, 4.74], [10.19, 2.86, 12.53], [7.12, 6.17, 2.4], [11.56, 6.6, 12.6], [6.86, 9.1, 1.54], [11.4, 1.04, 2.51], [13.64, 11.77, 5.71], [5.24, 1.53, 1.53], [1.08, 3.09, 9.33], [7.67, 4.29, 9.12], [0.84, 1.6, 1.7]], "Se": [[2.12, 12.85, 12.27], [13.68, 0.61, 3.6], [10.47, 13.37, 3.91], [5.5, 13.82, 13.66], [5.82, 7.72, 5.68], [13.45, 0.61, 7.63], [6.74, 5.15, 14.36], [3.46, 10.16, 0.44], [3.22, 8.37, 8.1], [8.05, 2.16, 3.44], [10.96, 3.96, 3.96], [5.26, 12.24, 10.41], [8.42, 10.69, 4.85], [8.77, 11.75, 13.21], [7.02, 0.53, 8.42], [3.44, 9.3, 10.99], [2.85, 3.39, 11.25], [8.89, 1.13, 14.1], [10.5, 4.85, 14.21], [4.99, 3.46, 5.61], [2.82, 6.5, 13.55], [13.39, 3.1, 0.56], [3.48, 2.86, 0.04], [5.22, 11.31, 7.04], [13.07, 10.94, 8.14], [2.17, 4.85, 7.76], [14.03, 0.93, 11.74], [5.45, 6.1, 10.96], [2.68, 1.38, 8.15], [10.48, 7.7, 4.41], [10.22, 1.59, 6.73], [7.36, 8.69, 10.59], [8.82, 11.85, 9.35], [3.37, 14.2, 2.37], [6.68, 2.66, 11.86], [11.06, 9.65, 11.51], [4.39, 5.76, 2.62], [6.91, 13.26, 2.61], [0.12, 9.72, 12.88], [10.24, 0.82, 10.39], [1.65, 3.33, 3.59], [13.88, 12.96, 0.69], [12.99, 6.45, 1.77], [1.08, 9.19, 2.97], [8.98, 8.01, 0.32]]}}, "density": {"method": "The volume that VASP's r²SCAN+rVV10 gave after the learned potential's quench.", "known_error": "It was about 4% under the measured density in 32 chalcogenide glasses and films.", "g_per_cm3": 4.87}, "thermal_conductivity": {"method": "Calculated by the harmonic theory of Allen and Feldman, in r²SCAN+rVV10 without spin, by our plane-wave PAW DFT code. That relaxed the cell's atoms again at its volume, to 0.003 eV/Å, and found its force constants by perturbation theory, at 300 eV and Γ. They were interpolated to 4×4×4 wavevectors, with the long-ranged forces of the Born charges. A mode's diffusivity sums its couplings to the others by the heat flux, and we gave that sum's delta function a Gaussian's standard deviation of 0.39 meV, which is four spacings of the lower half of the modes. The modes have Bose–Einstein statistics, and the structure is frozen at every temperature. Anharmonicity, the long free paths of sound waves, any electrons' heat and a film's interfaces are left out.", "known_error": "It usually reads low, and it failed its check on changes. For about 35 chalcogenide glasses and films at room temperature, it gave a median of about 0.75 of the measured value, and 0.6 to 1.15 for eight in ten. Most bulk selenides read about 0.7, as did Ge₂Sb₂Te₅, the best-measured film, while one laboratory's films and two Te-rich glasses mostly read high. It followed the changes among bulk Ge–Ga–Se glasses, but among like tellurides it did worse than assuming none. Other temperatures are unchecked, and many such glasses soften or crystallise below 600 K.", "cautions": ["Some of these results are doubtful; see the notes after them."], "at_300_k_w_per_m_k": 0.162, "along_x_y_and_z_at_300_k_w_per_m_k": [0.195, 0.158, 0.133], "by_temperature_w_per_m_k": {"100 K": 0.146, "150 K": 0.155, "200 K": 0.159, "250 K": 0.161, "300 K": 0.162, "400 K": 0.163, "500 K": 0.164, "600 K": 0.164}, "notes_on_the_results": {"cautions": ["In this cell, some interpolated modes away from Γ are imaginary, and are left out."]}}, "dielectric_response": {"method": "Perturbation theory in r²SCAN+rVV10 by our DFT code, on one shifted k-point, with the ions' part from the harmonic modes at Γ. One soft mode can dominate that part in a cell.", "known_error": "These weren't checked against measurements, and defect levels in a quenched cell's gap can inflate them. In 99 chalcogenide cells the electronic constant was a median 6% above that of a method in VASP, and the static one 9%. In this cell, the program warned that the k-points may be too few for this response.", "electronic_dielectric_constant": 11.8, "static_dielectric_constant": 25.7, "mean_born_charges_e": {"As": -0.34, "Ge": 1.9, "Sb": 2.22, "Se": -1.88}}, "run_times": ["r²SCAN+rVV10 relaxation, perturbation theory with a field and Allen–Feldman sums in our DFT code (103 atoms): 1,096 s on 16 vCPUs (AMD EPYC)."]}